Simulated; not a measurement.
{"formula": "UHSeS", "space_group": "R3m", "property": "effective masses", "method": {"name": "r²SCAN+rVV10 without spin–orbit coupling or phonons, as the bare bands' conductivity masses, averaged over each edge's carriers at 300 K", "program": "The DFT code and BoltzTraP2 26.3.1"}, "notes": ["A carrier's mass is the harmonic mean over directions.", "The distance to the next band is the least at one k-point, among the states within 0.1 eV of the edge.", "A density-of-states mass is that of one band with both spins which would hold as many carriers.", "The moments are held in their order, which a real crystal may have lost at 300 K. Another order, even of nearly the same energy, can halve or double a heavy mass.", "Values are capped at 50 mₑ. A heavier mass is only rough, and the interpolation's noise can make it far too light.", "In reality an actinide's 5f bands are much changed by spin–orbit coupling and by correlation, which are left out, so the figures for any edge that is made of them are only a rough guide.", "Coordinates of k are in the reciprocal axes of the conventional cell.", "The remaining notes are on the crystal's structure and ground state.", "A partly filled 5f shell has several states in r²SCAN, and a calculation can end in one that is up to 0.1 eV per atom above the lowest, with another gap and another ranking of the magnetic orders.", "The ground state's moments on uranium are the spins alone, without the orbital moments that spin–orbit coupling brings. The real moments on uranium, and their order, may be quite different, or they may vanish.", "r²SCAN puts the filled 5f levels of uranium too high and the empty ones too low, so the real gap may be much wider than r²SCAN's.", "With spin–orbit coupling a gap in r²SCAN+rVV10 is usually too narrow, so it needn't be nearer the real one than the gap without.", "r²SCAN+rVV10 can choose the wrong magnetic order, or give one to a crystal that really has none."], "caution": "Some of these results are doubtful; see the notes after them.", "values": {"electron_mass_mₑ": 8.2, "electron_masses_by_direction_mₑ": {"in the ab plane": 5.6, "along c": "over 50"}, "electron_density_of_states_mass_mₑ": 14, "effective_density_of_conduction_states_at_300_K_per_cm3": 1.2e+21, "conduction_bottom_at": "near k = (0.34, 0.32, 0.34)", "distance_to_the_next_conduction_band_of_its_spin_eV": 0.17, "distance_to_the_conduction_bottom_of_the_other_spin_eV": 0.68, "hole_mass_mₑ": 5.2, "hole_masses_by_direction_mₑ": {"in the ab plane": 3.5, "along c": "over 50"}, "hole_density_of_states_mass_mₑ": 5.3, "effective_density_of_valence_states_at_300_K_per_cm3": 3.1e+20, "valence_top_at": "Γ", "distance_to_the_next_valence_band_of_its_spin_eV": 0.74, "distance_to_the_valence_top_of_the_other_spin_eV": 0.79}, "structure": {"cell": {"a": 3.768, "c": 19.203}, "sites": [["U", "3a", 0, 0, 0], ["H", "3a", 0, 0, 0.3359], ["Se", "3a", 0, 0, 0.7606], ["S", "3a", 0, 0, 0.5838]], "relaxed_in": "r²SCAN+rVV10", "starting_structure": "a calculated one from the Alexandria database"}, "ground_state": {"method": "r²SCAN+rVV10", "program": "dft", "energy_above_hull_meV_per_atom": 169, "magnetic_order": "ferromagnetic", "kind_of_order_is_decided_in_this_method": false}, "notes_on_the_results": {"notes": ["Spin–orbit coupling, which is left out, takes much of r²SCAN+rVV10's gap, so the real masses may be far from these, and even several times lighter.", "Electrons, whose edge lies at a point near k = (0.34, 0.32, 0.34): 5.63 mₑ in the ab plane and 120 along c, with a harmonic mean of 8.24. Their density-of-states mass, that of one band with both spins which would hold as many carriers as all their valleys do, is 13.5 mₑ. At the edge's own wavevector, the next band of its spin lies 0.17 eV higher. Among the states within 0.1 eV of the edge, that vertical distance is no smaller. The other spin's edge lies about 0.68 eV higher.", "Holes, whose edge lies at Γ: 3.50 mₑ in the ab plane and 1400 along c, with a harmonic mean of 5.24. Their density-of-states mass, that of one band with both spins which would hold as many carriers as all their valleys do, is 5.30 mₑ. At the edge's own wavevector, the next band of its spin lies 0.97 eV lower. Among the states within 0.1 eV of the edge, that vertical distance falls to about 0.74 eV. The other spin's edge lies about 0.79 eV lower.", "HSE06 puts the conduction bottom near k = (0.17, 0.17, 0), so the electrons' masses may differ from these.", "HSE06 puts the valence top near k = (0.17, 0.17, 0), so the holes' masses may differ from these.", "The gap of these bands, 0.27 eV, is well under HSE06's, 1.90, so their edges may be other states than the real ones, or have other shapes.", "The remaining notes are on the crystal's structure and ground state.", "The magnetic order is undecided, since the lowest states are too close to rank with confidence."], "on_the_method": {"known_error": "We have no test on magnets or on bands as narrow as its electrons' and holes', whose masses depend strongly on the functional, and whose real carriers often hop as small polarons."}}, "run_times": {"this_property": ["r²SCAN+rVV10 single point with band energies, 2 runs (4 atoms, 512 k-points, spin-polarised): 19 s (bands at 2 k-points) and 32 s (bands at 98 k-points) on 4 vCPUs (Intel Xeon).", "r²SCAN+rVV10 single point with band energies, 3 runs (4 atoms, 512 k-points, spin-polarised): from 13 s (bands at 295 k-points) to 15 s (bands at 320 k-points) on 16 vCPUs, summing to 43 s.", "BoltzTraP2, band interpolation and Boltzmann transport (4 atoms, 4 bands, 353 irreducible k-points): 5 s on 4 vCPUs (AMD EPYC).", "Together these used 15 vCPU-minutes."]}}